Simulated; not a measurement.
{"formula": "Mg30CdZnO32", "space_group": "P4/mmm", "property": "vacancy", "of": {"defect": "O vacancy", "site": ["O", "2h", 0.5, 0.5, 0.2629], "charge": 0}, "method": {"name": "r²SCAN supercell, relaxed in a fixed cell", "program": "dft", "known_error": "In 25 pure metals the vacancy's energy was 0.3 eV from the measured one on average and up to 1.1 eV off, and O's in twelve oxides 0.8 eV and up to 1.9; no alloy or metallic compound was checked, and of magnetic compounds only two oxides, whose O vacancies were 0.3 and 0.9 eV too high."}, "notes": ["It is in a supercell of 128 atoms that repeats every 12.0 Å.", "In the compound the chemical potential of O is at most its element's, and wherever it is lower, the vacancy costs less by as much.", "Only the neutral defect was calculated, though in a crystal with a gap a charged one may cost less.", "An element's sites are numbered in the order in which the structure lists them.", "The remaining notes are on the crystal's structure and ground state.", "The gap in r²SCAN is typically 20 to 30% too narrow, by our tests."], "structure": {"cell": {"a": 8.461, "c": 8.45}, "sites": [["Mg", "1a", 0, 0, 0], ["Mg", "1b", 0, 0, 0.5], ["Mg", "2e", 0, 0.5, 0.5], ["Mg", "2f", 0, 0.5, 0], ["Mg", "4j", 0.2477, 0.2477, 0], ["Mg", "4k", 0.2499, 0.2499, 0.5], ["Mg", "8s", 0.2498, 0, 0.2503], ["Mg", "8t", 0.2473, 0.5, 0.2526], ["Cd", "1c", 0.5, 0.5, 0], ["Zn", "1d", 0.5, 0.5, 0.5], ["O", "2g", 0, 0, 0.2503], ["O", "2h", 0.5, 0.5, 0.2629], ["O", "4i", 0, 0.5, 0.2514], ["O", "4l", 0.2481, 0, 0], ["O", "4m", 0.2491, 0, 0.5], ["O", "4n", 0.2368, 0.5, 0], ["O", "4o", 0.2441, 0.5, 0.5], ["O", "8r", 0.2505, 0.2505, 0.2498]], "relaxed_in": "r²SCAN", "starting_structure": "a calculated one from the Materials Project"}, "values": {"formation_energy_with_its_atom_put_in_its_element_eV": 5.41, "the_same_with_no_atom_moved_eV": 6.05, "element_as": "O₂ molecules", "change_of_net_moment_muB": 0.0}, "ground_state": {"method": "r²SCAN", "program": "dft", "energy_above_hull_meV_per_atom": 17, "magnetic_order": "none"}, "notes_on_the_results": {"notes": ["Of the sites that DFT relaxed, the cheapest is O2.", "Relaxing moves the nearest atoms: 1 Zn by 0.19 Å inwards; 4 Mg by 0.11 Å outwards; 1 Cd by 0.56 Å inwards. The only distance that shortens by 0.4 Å or more, to under 3.6 Å, is Cd–Zn, from 4.23 to 3.48 Å.", "The crystal's gap in r²SCAN is 4.31 eV, and the vacancy leaves 2.0 electrons in it, about 1.1 eV above the valence band.", "A learned potential (PET-OMat) gave DFT its first guesses. It also pushed the atoms around this vacancy to look for other minima, and the lowest that it reached in that way led DFT to the same energy as another starting structure. From the undistorted crystal, DFT reached the same energy. Also relaxed: O6, 0.41 eV higher (its largest move is Cd's 0.61 Å and its highest filled level lies about 1.2 eV above the valence band). Further sites were relaxed only with that potential, which puts O7, O5, O1 and 3 more higher, though it can misrank them."]}, "run_times": {"this_property": ["The learned potential PET-OMat, relaxations of a supercell with a vacancy (127 atoms, 8 defect positions): 46 s on 16 vCPUs (AMD EPYC).", "r²SCAN relaxation in a fixed cell, 6 runs (2×2×2 k-mesh): from 27 s (127 atoms, 6 steps) to 97 s (127 atoms, 8 steps) on 16 vCPUs, summing to 4.9 min.", "r²SCAN single point, 14 runs: from 12 s (64 atoms, 32 k-points) to 76 s (127 atoms, 2×2×2 k-mesh, spin-polarised) on 16 vCPUs (Intel Xeon), summing to 9.3 min.", "r²SCAN single point (64 atoms, 16 k-points): 34 s on 4 vCPUs (Intel Xeon).", "Together these used 4.0 vCPU-hours.", "Its runs, timed or not, include those on the perfect crystal, but not any shared ones behind its element's energy."]}}